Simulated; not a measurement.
{"formula": "MgRuO4", "space_group": "Pnc2", "property": "plasma frequency and Fermi velocity", "method": {"name": "r²SCAN", "program": "The DFT code and BoltzTraP2 26.3.1", "known_error": "In our tests on 28 metals, its plasma frequencies missed the measured ones by 13% in the median and were mostly too high, most of all in the magnets Fe and FeSn, at 1.7 and 2.6 times the measured."}, "notes": ["BoltzTraP2 interpolated the bands from 3400 irreducible k-points. The sums over the Fermi surface are at 300 K, without spin–orbit coupling. The plasma frequency is Drude's, unscreened. All electrons are taken to have one mean free path λ, which isn't calculated. Correlations that make electrons heavier are left out.", "These are the figures of the magnetic order that is given, and can change much with that order.", "The remaining notes are on the crystal's structure and ground state.", "Without a U, r²SCAN can turn an insulating oxide or halide with moments into a metal.", "r²SCAN can give a metal moments that are too large, or that the real one lacks, and can choose the wrong order."], "caution": "Some of these results are doubtful; see the notes after them.", "structure": {"cell": {"a": 5.055, "b": 4.494, "c": 5.57}, "sites": [["Mg", "2a", 0, 0, 0], ["Ru", "2b", 0.5, 0, 0.3114], ["O", "4c", 0.1896, 0.2097, 0.2848], ["O", "4c", 0.3478, 0.744, 0.5444]], "relaxed_in": "r²SCAN", "starting_structure": "a calculated one from the Alexandria database"}, "values": {"plasma_frequency_eV": 0.91, "rms_fermi_velocity_1e5_m_per_s": 1.29, "resistivity_times_mean_free_path_1e-16_ohm_m2": 82.4, "lowest_plasma_frequency_eV": 0.78, "highest_plasma_frequency_eV": 1.03, "resistivity_times_mean_free_path_along_best_axis_1e-16_ohm_m2": 72.7, "resistivity_times_mean_free_path_along_worst_axis_1e-16_ohm_m2": 95.8}, "ground_state": {"method": "r²SCAN", "program": "dft", "energy_above_hull_meV_per_atom": 76, "magnetic_order": "antiferromagnetic"}, "notes_on_the_results": {"notes": ["The plasma frequency is 1.03 eV along a, 0.90 along b and 0.78 along c, with a root mean square of 0.91.", "The resistivity times λ is 72.7 × 10⁻¹⁶ Ω m² along a, 81.8 along b and 95.8 along c, with a harmonic mean of 82.4.", "In this method it has few carriers, whose number rests on a slight overlap of the bands, so these figures are only rough.", "The remaining notes are on the crystal's structure and ground state.", "The ground state leaves out spin–orbit coupling, which is strong on Ru, and can change or remove the moments, and with them the order and any gap."]}, "run_times": {"this_property": ["r²SCAN single point with band energies, 11 runs (12 atoms, 672 k-points, spin-polarised): from 31 s (bands at 320 k-points) to 68 s (bands at 455 k-points) on 16 vCPUs, summing to 8.7 min.", "BoltzTraP2, band interpolation and Boltzmann transport, 3 runs (12 atoms, 8 bands): from 3 s (171 irreducible k-points) to 9 s (1,177 irreducible k-points) on 4 vCPUs (AMD EPYC), summing to 16 s.", "BoltzTraP2, band interpolation and Boltzmann transport (12 atoms, 8 bands, 3,400 irreducible k-points): 28 s on 32 vCPUs (Intel Xeon).", "Together these used 2.6 vCPU-hours."]}}